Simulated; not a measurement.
{"formula": "SrMgAgGa2", "space_group": "Imm2", "property": "relaxed structure and formation energy", "method": {"name": "r²SCAN", "program": "dft", "known_error": "On alloys and other crystals with few anions or none in our tests, it missed measured formation enthalpies by 0.05 eV per atom and volumes by 1.5% on average. Its competing phases and elements may have used any of our builds. Put on one zero, their energies agreed within 0.13 meV per atom in nine of ten, but about one magnetic run in fifty ended in another state."}, "notes": ["A learned potential took the relaxation's first steps, and DFT finished it. No distortion of lower symmetry was looked for, except any that an order of spins or orbitals brings, so the crystal may be unstable against one.", "The hull is built from a list of measured and predicted phases of these elements, in the same method. Most of those were relaxed by a learned potential and then loosely by DFT, which in a few left the potential's cell as it was.", "In our tests the cohesive energies of 22 transition metals missed by 0.4 eV per atom on average, and a compound carries its elements' errors in proportion.", "The states at the Fermi level are averaged over about 0.1 eV.", "A label such as Ga1 counts that element's sites, in the structure's order.", "The formation energy is relative to fcc Sr (ferromagnetic in r²SCAN, unlike the real metal; the moments lower that metal by about 8 meV per Sr atom), hcp Mg, fcc Ag and α-Ga.", "Our list of phases has no other structure of this formula, so none was compared."], "values": {"formation_energy_eV_per_atom": -0.376, "energy_above_hull_meV_per_atom": 69, "cohesive_energy_eV_per_atom": 2.79, "band_gap_eV": 0.0, "states_at_fermi_level_per_eV_per_atom": 0.42, "unenhanced_sommerfeld_coefficient_mJ_per_K2_per_mol_of_atoms": 0.99, "density_g_per_cm3": 5.31, "volume_Å3_per_atom": 22.47, "magnetic_order": "none", "dimensions_of_bonding": 3, "is_polar": true, "nearest_neighbours_Å": {"Ag–Ga": 2.63, "Ga–Ga": 2.65, "Mg–Ga": 2.71, "Sr–Ga": 3.37}, "neighbours": {"Sr": "8 Ga (4 at 3.37, 2 at 3.62 and 2 at 3.67 Å), 4 Ag at 3.38 Å and 4 Mg (2 at 3.58 and 2 at 3.71 Å)", "Mg": "6 Ga (2 at 2.71 and 4 at 3.11 Å), 2 Ag at 2.72 Å and 4 Sr (2 at 3.58 and 2 at 3.71 Å) [distorted cuboctahedron]", "Ag": "3 Ga (1 at 2.63 and 2 at 2.78 Å), 2 Mg at 2.72 Å and 4 Sr at 3.38 Å", "Ga1": "1 Ag at 2.63 Å, 2 Ga at 2.65 Å, 2 Mg at 2.71 Å and 4 Sr at 3.37 Å", "Ga2": "2 Ga at 2.65 Å, 2 Ag at 2.78 Å, 4 Mg at 3.11 Å and 4 Sr (2 at 3.62 and 2 at 3.67 Å) [distorted cuboctahedron]"}, "lowest_mixture_of_other_formulas": [{"formula": "SrGa2", "space_group": "P6/mmm", "share_of_atoms": 0.6, "formation_energy_eV_per_atom": -0.602, "structure_is_from": "the Materials Project"}, {"formula": "MgAg", "space_group": "Pm-3m", "share_of_atoms": 0.4, "formation_energy_eV_per_atom": -0.211, "structure_is_from": "the Materials Project"}], "energy_above_that_mixture_meV_per_atom": 69}, "structure": {"cell": {"a": 4.323, "b": 4.463, "c": 11.646}, "sites": [["Sr", "2a", 0, 0, 0], ["Mg", "2b", 0, 0.5, 0.2545], ["Ag", "2a", 0, 0, 0.6133], ["Ga", "2a", 0, 0, 0.3873], ["Ga", "2b", 0, 0.5, 0.7551]], "relaxed_in": "r²SCAN", "before_relaxation": {"source": "a calculated one from the Alexandria database", "space_group": "Imm2", "cell": {"a": 4.362, "b": 4.474, "c": 11.828}, "sites": [["Sr", "2a", 0, 0, 0], ["Mg", "2b", 0, 0.5, 0.255], ["Ag", "2a", 0, 0, 0.6138], ["Ga", "2a", 0, 0, 0.3901], ["Ga", "2b", 0, 0.5, 0.7555]]}}, "notes_on_the_results": {"notes": ["No lower state came from starting with parallel or opposed spins."]}, "run_times": {"relaxation_and_ground_state": ["The learned potential PET-MAD, first guess at the structure, which DFT may not use (5 atoms): 13 s on 4 vCPUs (Intel Xeon).", "r²SCAN single point, 9 runs: from 6 s (5 atoms, 256 k-points, light settings) to 34 s (10 atoms, 128 k-points, spin-polarised, light settings) on 4 vCPUs (AMD EPYC), summing to 2.6 min.", "r²SCAN single point, 2 runs (10 atoms, 144 k-points, spin-polarised, light settings): 12 to 14 s each on 16 vCPUs (AMD EPYC).", "r²SCAN relaxation (5 atoms, 432 k-points, 5 steps): 22 s on 4 vCPUs (AMD EPYC).", "r²SCAN single point with band energies (5 atoms, 392 k-points, bands at 306 k-points): 30 s on 4 vCPUs (AMD EPYC).", "Together these used 22 vCPU-minutes."]}}